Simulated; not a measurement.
{"material": "rutile TiO₂ with 1 Sc for Ti and 1 Cl for O in 8 formula units, in the lowest arrangement found, stress-free", "wanted": "its energy against competing phases", "series": ["rutile TiO₂ with 1 M for Ti and 1 Cl for O in 8 formula units, in the lowest arrangement found, stress-free: M changes", "rutile TiO₂ with 1 Sc for Ti in 8 formula units, made neutral, in the lowest arrangement found, stress-free: what makes it neutral changes", "rutile TiO₂ with n times 1 Sc for Ti and 1 Cl for O, in the lowest arrangement found, stress-free: the share changes"], "method": "Plane-wave PAW DFT in VASP 6.6.1 (a patched build, r10), at 0 K and without spin, in a neutral periodic cell, Ti₇ScO₁₅Cl. It has a cutoff of 600 eV, mostly the GW potentials, a correction for Pulay stress, and 16 k-points, moved a quarter of a step off Γ. The learned potential PET-MAD relaxed all 5 distinct arrangements of the added and missing atoms. It then searched for distortions from 184 shaken starts, and PBEsol relaxed its lowest 2 minima and went on from the lowest. The arrangements had two searches, of which the second and longer favoured symmetric ones, and replaced the first only if PBEsol put it 3 meV per formula unit lower. Each functional relaxed the atoms and the lattice itself, and went on downhill wherever a vibration at Γ was unstable, alone or with a strain, whose stiffness was taken from the learned potential. So only distortions with this cell's period were tried. Each other phase has its own search and relaxations, in a cell and on a k-mesh of its own. The α-PbO₂-type cell had no test of its vibrations in DFT. HSE06's energies are for the r²SCAN+rVV10 structures, as PBEsol's on a fine k-mesh plus the hybrid's change from it on a coarse one.", "definitions": "A formula unit is that of the undoped host, TiO₂, with its share of any added or missing atoms. Energies have no zero-point or thermal part, and no surfaces. A cell's framework is the bonds of the cations on Ti's sites, up to 1.3 times each one's mean length. The cell counts as its phase while it keeps most of the ideal framework's bonds, gains few others, and keeps roughly its shape, so it may be tilted, distorted, or rebuilt around a dopant. Coordinations are Hoppe's effective ones.", "known_errors": ["Against measurements, where the first method is judged by marks that were set beforehand.", "The enthalpy from undoped rutile to anatase, brookite and α-PbO₂-type TiO₂, in r²SCAN+rVV10, PBEsol, the LDA and HSE06: 3 changes are off by 169%, 287%, 240% and 305% of their mean size (mark 50%); the sign is right in 0, 0, 0 and 0 of 3 (mark 100%). That misses.", "Every method here puts undoped anatase, brookite and α-PbO₂-type TiO₂ below rutile, though all three are measured to lie above it.", "In four cases, finer k-meshes moved these energies by up to 1.5 meV per formula unit (6% of that difference), and HSE06's by up to 4 meV (1% of that one).", "A doped cell is one arrangement, and not an average over them. So the arrangement, and the cell's shape, can decide the sign of a change, and of a trend with the share.", "The learned potential slightly favours polar forms. Of the first 135 cells that were searched again from another seed, two ended lower, by 1 and 4 meV per formula unit. "], "the anatase phase's energy over the rutile one's, in meV per formula unit": {"r²SCAN+rVV10": 81.8, "PBEsol": 24.5, "LDA": 42.4, "HSE06": 20.3, "methods_agree_on_the_sign": "yes"}, "the α-PbO₂-type phase's energy over the rutile one's, in meV per formula unit": {"r²SCAN+rVV10": 32.2, "PBEsol": 33.0, "LDA": 22.4, "HSE06": 59.1, "methods_agree_on_the_sign": "yes"}, "changes": {"from": "rutile TiO₂, stress-free", "the anatase phase's energy over the rutile one's, in meV per formula unit": {"r²SCAN+rVV10": 86.1, "PBEsol": 87.3, "LDA": 77.0, "HSE06": 111.6, "methods_agree_on_the_sign": "yes"}, "the α-PbO₂-type phase's energy over the rutile one's, in meV per formula unit": {"r²SCAN+rVV10": 58.8, "PBEsol": 55.4, "LDA": 50.9, "HSE06": 65.3, "methods_agree_on_the_sign": "yes"}}, "each_phase_in_r²SCAN+rVV10": {"rutile": {"space_group": "Cm", "a_b_c_A": [4.705, 4.709, 3.021], "volume_per_formula_unit_A3": 33.39, "mean_bond_A_and_coordination": {"Ti": [1.932, 5.2], "Sc": [2.117, 6.0]}, "framework's_bonds": {"ideal": 48, "lost": 0, "new": 0}, "largest_shift_from_an_ideal_site_A": 0.39, "HSE06_gap_eV": 3.55}, "anatase": {"space_group": "P1", "a_b_c_A": [3.894, 3.807, 9.662], "volume_per_formula_unit_A3": 35.81, "mean_bond_A_and_coordination": {"Ti": [1.942, 5.5], "Sc": [2.089, 5.8]}, "framework's_bonds": {"ideal": 48, "lost": 1, "new": 0}, "largest_shift_from_an_ideal_site_A": 0.86, "HSE06_gap_eV": 3.74}, "α-PbO₂-type": {"space_group": "P1", "a_b_c_A": [4.683, 5.617, 4.983], "volume_per_formula_unit_A3": 32.69, "mean_bond_A_and_coordination": {"Sc": [2.118, 5.7], "Ti": [1.918, 4.9]}, "framework's_bonds": {"ideal": 48, "lost": 0, "new": 0}, "largest_shift_from_an_ideal_site_A": 0.42, "HSE06_gap_eV": 4.17}}, "run_times": ["a search with the learned potential PET-MAD, 3 runs (24 atoms): 78 to 120 s each on 16 vCPUs (Intel Xeon).", "a search with the learned potential PET-MAD, 3 runs (24 atoms): 143 to 220 s each on 32 vCPUs (AMD EPYC, Intel Xeon).", "PBEsol relaxation in VASP, 15 runs (24 atoms): 56 to 464 s each on 16 vCPUs (AMD EPYC, Intel Xeon).", "PBEsol forces on displaced atoms in VASP, 13 runs (24 atoms): 752 to 1,807 s each on 16 vCPUs (AMD EPYC, Intel Xeon).", "r²SCAN+rVV10 relaxation in VASP, 4 runs (24 atoms): 320 to 1,274 s each on 16 vCPUs (AMD EPYC, Intel Xeon).", "PBEsol permittivity and Born charges by perturbation theory in VASP, 3 runs (24 atoms): 591 to 1,530 s each on 16 vCPUs (AMD EPYC, Intel Xeon).", "r²SCAN+rVV10 forces on displaced atoms in VASP, 10 runs (24 atoms): 638 to 1,510 s each on 16 vCPUs (AMD EPYC, Intel Xeon).", "r²SCAN+rVV10 relaxation under constant forces in VASP, 5 runs (24 atoms): 859 to 1,628 s each on 16 vCPUs (AMD EPYC, Intel Xeon).", "r²SCAN+rVV10 levels on a fine mesh in VASP (24 atoms): 586 s on 16 vCPUs (AMD EPYC).", "PBEsol relaxation under constant forces in VASP, 2 runs (24 atoms): 494 to 662 s each on 16 vCPUs (AMD EPYC, Intel Xeon).", "PBEsol levels on a fine mesh in VASP, 4 runs (24 atoms): 186 to 343 s each on 16 vCPUs (AMD EPYC, Intel Xeon).", "LDA relaxation in VASP, 3 runs (24 atoms): 171 to 497 s each on 16 vCPUs (AMD EPYC).", "LDA forces on displaced atoms in VASP, 6 runs (24 atoms): 120 to 859 s each on 16 vCPUs (AMD EPYC).", "LDA permittivity and Born charges by perturbation theory in VASP (24 atoms): 1,189 s on 16 vCPUs (AMD EPYC).", "LDA relaxation under constant forces in VASP, 2 runs (24 atoms): 552 to 763 s each on 16 vCPUs (AMD EPYC).", "LDA levels on a fine mesh in VASP (24 atoms): 264 s on 16 vCPUs (AMD EPYC).", "HSE06 single point in VASP, 3 runs (24 atoms): 451 to 629 s each on 32 vCPUs (AMD EPYC, Intel Xeon).", "dielectric-dependent hybrid single point in VASP (24 atoms): 647 s on 32 vCPUs (AMD EPYC)."]}